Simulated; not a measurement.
{"material": "amorphous Hf₅₅Y₃₃Mg₁₂ oxide", "family": "amorphous high-κ oxides", "design": {"base": "Hf", "second": "Y", "second_percent": 33, "third": "Mg", "third_percent": 12, "fourth": null, "fourth_percent": 0, "nitrogen": 0}, "nominal_atomic_percent": {"Hf": 20.26, "Mg": 4.42, "O": 63.17, "Y": 12.15}, "method": "One cell of this glass, which learned potentials quenched from the melt and DFT then relaxed. One cell's values scatter about the glass's. Springs kept the hot anions from pairing. So fast a quench leaves more disorder than a real glass has, and the composition may really crystallise or unmix. VASP then calculated the cells in r²SCAN+rVV10 at one k-point, without spin. A cell counts as relaxed if no force is over 0.15 eV/Å. A learned potential proposes how the ions follow a strain or a field, and directions in which it slides are pinned. That can leave one cell's modulus a fifth too high. The moduli are Voigt's averages, an upper bound. Neighbours are counted within 1.32 times the cation's usual distance to its three nearest anions, and their means are over the cations. The mean bond length averages each kind of bond's median. The formation energy is from the elements' crystals and molecules, whose runs had their own cutoff and k-meshes, with no correction. The electrons' responses are plain r²SCAN's. The spectrum is of independent electrons on a finer mesh, with the empty bands raised by HSE06's shift. Tauc's line is fitted where α is 30,000 to 200,000 per cm, and no gap is given where it ends well below the cells' lowest transitions. The index is at 633 nm, from ε∞ in a finite field, with that spectrum's dispersion.", "check_against_measurements": {"summary": "Against measurements on dense films and bulk glasses of oxides and oxynitrides, this method's mean error, and its root-mean-square error in a change, were: density 1% low and 5% (45 cases); Young's modulus 18% low and 21% (29 cases); index 1% high and 3% (34 cases); dielectric constant κ 3% low and 37% (76 cases); Tauc gap 13% low and 23% (31 cases, and 1 with no value). Over amorphous materials of all sorts, they were 1% high and 2% for 50 bond lengths, and 1% high and 13% for 53 coordination numbers. No formation energy or thermal conductivity was compared.", "properties": {"density": {"bar": "met", "least_change_taken_as_resolved": "12%"}, "Young's modulus": {"bar": "missed, with an error in a change of 21% (23% among films), against a bar of 11% and 64% for predicting no change", "least_change_taken_as_resolved": "26%"}, "refractive index": {"bar": "missed, with an error in a change of 4.1% among films, against a bar of 3.5% and 19% for predicting no change", "least_change_taken_as_resolved": "7%"}, "dielectric constant κ": {"bar": "missed, with an error in a change of 37% (45% among films), against a bar of 15% and 90% for predicting no change", "least_change_taken_as_resolved": "57%"}, "Tauc gap": {"bar": "missed, with an error in a change of 23%, against a bar of 9% and 39% for predicting no change", "least_change_taken_as_resolved": "26%"}, "mean bond length": {"bar": "missed, with an error in a change of 2.7% among films, against a bar of 2% and 22% for predicting no change", "least_change_taken_as_resolved": "4%"}, "mean coordination number": {"bar": "missed, with an error in a change of 13% (15% among films), against a bar of 10% and 69% for predicting no change", "least_change_taken_as_resolved": "17%"}}}, "atoms_in_the_cell": {"Hf": 20, "Mg": 4, "O": 62, "Y": 12}, "density_g_per_cm3": 7.453, "youngs_modulus_gpa": 137.872, "mean_coordination": 6.167, "mean_bond_length_angstrom": 2.161, "formation_energy_ev_per_atom": -3.722, "static_dielectric_constant": 16.186, "refractive_index": 2.006, "tauc_gap_ev": 5.606, "bulk_modulus_gpa": 132.251, "shear_modulus_gpa": 51.978, "electronic_dielectric_constant": 3.911, "hse06_gap_between_levels_at_gamma_ev": 5.139, "failures": [], "structure_from_the_learned_potential": {"cubic_cell_side_angstrom": 10.869, "positions_angstrom": {"Hf": [[7.633, 4.877, 3.793], [2.268, 10.759, 10.173], [0.388, 1.234, 1.375], [9.149, 0.065, 3.628], [3.998, 10.595, 6.159], [10.44, 8.506, 0.916], [7.346, 4.542, 9.681], [6.933, 9.738, 6.557], [5.307, 10.501, 0.345], [2.074, 3.864, 0.328], [0.459, 2.943, 8.474], [0.047, 5.505, 6.205], [2.988, 2.917, 6.063], [3.532, 1.82, 2.912], [5.304, 7.261, 3.672], [3.082, 5.565, 8.031], [0.599, 0.969, 5.288], [1.342, 6.531, 3.055], [5.921, 10.435, 3.644], [5.204, 7.762, 8.603]], "Mg": [[1.428, 7.758, 9.228], [10.498, 3.651, 3.629], [5.171, 4.387, 1.485], [6.228, 2.39, 4.473]], "O": [[7.351, 1.036, 3.456], [1.306, 1.813, 6.957], [4.312, 4.064, 7.148], [5.264, 6.346, 1.678], [2.317, 0.673, 1.758], [5.75, 5.867, 9.084], [1.77, 4.323, 7.016], [7.321, 3.634, 5.45], [8.668, 8.802, 10.718], [0.526, 4.378, 9.915], [6.757, 3.177, 8.169], [7.068, 8.054, 7.708], [0.992, 5.027, 4.384], [7.459, 6.893, 3.156], [5.212, 0.857, 2.018], [4.342, 2.732, 4.561], [5.656, 8.561, 10.442], [0.757, 7.944, 4.402], [3.897, 10.822, 3.995], [10.15, 10.271, 5.416], [7.824, 0.258, 7.557], [4.357, 6.742, 7.05], [0.385, 0.22, 3.241], [3.378, 9.559, 0.434], [10.796, 7.176, 10.308], [8.174, 5.407, 8.049], [8.683, 3.426, 10.661], [3.558, 3.311, 1.606], [1.353, 6.758, 7.503], [6.354, 3.589, 2.803], [1.467, 8.296, 1.694], [2.034, 10.229, 5.636], [5.019, 9.613, 7.549], [9.964, 9.253, 8.312], [10.149, 3.888, 7.103], [3.302, 7.41, 3.273], [9.866, 7.252, 6.474], [1.907, 9.599, 8.647], [3.254, 7.068, 9.517], [9.844, 1.717, 8.638], [1.424, 1.868, 10.309], [9.346, 5.42, 4.765], [7.751, 9.579, 4.643], [3.824, 1.432, 7.135], [5.869, 0.475, 5.584], [8.917, 4.045, 2.471], [9.321, 1.049, 1.74], [4.15, 0.746, 9.977], [5.944, 3.486, 10.802], [0.27, 10.377, 0.141], [9.313, 9.2, 2.545], [3.24, 4.107, 9.57], [1.933, 2.173, 4.329], [7.031, 0.476, 10.719], [9.822, 2.004, 4.755], [0.555, 3.238, 1.729], [5.757, 9.036, 2.205], [5.836, 5.741, 4.749], [8.169, 6.094, 10.76], [5.301, 8.841, 4.96], [2.067, 5.654, 1.271], [10.32, 6.704, 2.225]], "Y": [[4.822, 2.611, 8.983], [9.957, 5.001, 0.68], [0.506, 8.891, 6.725], [8.942, 10.749, 9.508], [8.443, 2.41, 6.958], [8.998, 7.343, 8.764], [6.24, 5.185, 6.85], [3.519, 7.419, 0.823], [2.111, 9.606, 3.336], [7.5, 2.286, 1.326], [9.296, 7.708, 4.245], [7.16, 7.66, 1.016]]}}, "structure_relaxed_by_dft": {"cubic_cell_side_angstrom": 10.845, "positions_angstrom": {"Hf": [[7.612, 4.867, 3.784], [2.273, 10.746, 10.156], [0.379, 1.227, 1.367], [9.12, 0.062, 3.616], [3.99, 10.558, 6.14], [10.421, 8.485, 0.922], [7.326, 4.524, 9.659], [6.91, 9.707, 6.545], [5.29, 10.477, 0.353], [2.063, 3.857, 0.328], [0.46, 2.942, 8.458], [0.039, 5.49, 6.191], [2.981, 2.919, 6.04], [3.513, 1.821, 2.902], [5.297, 7.256, 3.669], [3.074, 5.551, 8.017], [0.595, 0.959, 5.277], [1.355, 6.518, 3.048], [5.906, 10.427, 3.637], [5.183, 7.747, 8.583]], "Mg": [[1.42, 7.743, 9.216], [10.465, 3.64, 3.621], [5.159, 4.383, 1.483], [6.213, 2.393, 4.471]], "O": [[7.337, 1.049, 3.447], [1.303, 1.822, 6.938], [4.302, 4.057, 7.127], [5.26, 6.331, 1.695], [2.31, 0.659, 1.745], [5.717, 5.835, 9.053], [1.76, 4.323, 6.985], [7.318, 3.627, 5.438], [8.653, 8.778, 10.686], [0.528, 4.388, 9.887], [6.752, 3.163, 8.141], [7.05, 8.027, 7.694], [0.999, 5.014, 4.373], [7.442, 6.882, 3.162], [5.199, 0.86, 2.017], [4.334, 2.74, 4.538], [5.632, 8.528, 10.435], [0.762, 7.931, 4.389], [3.884, 10.811, 3.988], [10.116, 10.238, 5.396], [7.8, 0.246, 7.555], [4.336, 6.737, 7.025], [0.376, 0.224, 3.231], [3.368, 9.545, 0.45], [10.768, 7.15, 10.297], [8.16, 5.4, 8.027], [8.683, 3.407, 10.62], [3.551, 3.302, 1.59], [1.329, 6.742, 7.498], [6.337, 3.589, 2.799], [1.47, 8.273, 1.684], [2.025, 10.216, 5.615], [5.008, 9.588, 7.547], [9.971, 9.233, 8.304], [10.117, 3.878, 7.093], [3.295, 7.401, 3.271], [9.833, 7.246, 6.451], [1.933, 9.576, 8.628], [3.244, 7.051, 9.503], [9.835, 1.697, 8.61], [1.416, 1.872, 10.287], [9.332, 5.403, 4.754], [7.724, 9.562, 4.628], [3.813, 1.426, 7.104], [5.862, 0.484, 5.576], [8.896, 4.03, 2.458], [9.294, 1.026, 1.717], [4.144, 0.749, 9.958], [5.93, 3.474, 10.778], [0.279, 10.342, 0.136], [9.274, 9.173, 2.523], [3.218, 4.078, 9.536], [1.925, 2.16, 4.313], [7.011, 0.469, 10.695], [9.789, 1.994, 4.738], [0.553, 3.229, 1.723], [5.739, 9.012, 2.213], [5.829, 5.733, 4.744], [8.134, 6.076, 10.748], [5.274, 8.846, 4.968], [2.074, 5.647, 1.269], [10.302, 6.695, 2.229]], "Y": [[4.815, 2.599, 8.953], [9.932, 4.997, 0.674], [0.516, 8.864, 6.706], [8.925, 10.726, 9.497], [8.431, 2.38, 6.937], [8.979, 7.329, 8.746], [6.235, 5.168, 6.836], [3.533, 7.408, 0.826], [2.112, 9.586, 3.315], [7.485, 2.281, 1.319], [9.288, 7.693, 4.239], [7.164, 7.66, 1.032]]}}, "run_times": ["melt and quench on the learned potential PET-MAD-S 1.6 (with VASP's single points, to correct its pressure), 6 runs (98 to 100 atoms): 3,654 to 7,067 s each on 4 vCPUs (Intel Xeon).", "r²SCAN+rVV10 relaxation in VASP, 6 runs (98 to 100 atoms): 293 to 1,180 s each on 16 vCPUs (AMD EPYC, Intel Xeon).", "r²SCAN response to a field in VASP, 4 runs (98 to 100 atoms): 2,061 to 2,337 s each on 16 vCPUs (AMD EPYC).", "r²SCAN+rVV10 force constants in VASP, 4 runs (98 to 100 atoms): 580 to 1,168 s each on 16 vCPUs (AMD EPYC, Intel Xeon).", "r²SCAN+rVV10 elastic constants in VASP, 6 runs (98 to 100 atoms): 1,089 to 1,290 s each on 16 vCPUs (AMD EPYC, Intel Xeon).", "HSE06 levels in VASP, 4 runs (98 to 100 atoms): 182 to 310 s each on 16 vCPUs (AMD EPYC, Intel Xeon).", "r²SCAN optical spectrum in VASP, 4 runs (98 to 100 atoms): 737 to 1,027 s each on 16 vCPUs (AMD EPYC, Intel Xeon)."]}